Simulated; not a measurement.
{"material": "amorphous SiO₂/largely crystalline HfO₂ with an oxide layer of 75% Nb and 25% Mo", "family": "dipole layers between amorphous silica and largely crystalline hafnia", "design": {"dopant": "Mo", "codopant": "Nb", "share": 75}, "added_cations_1e14_per_cm2": {"Mo": 1.81, "Nb": 5.44}, "method": "Learned potentials made this structure. NEP89 quenched the two films, and PET-MAD relaxed them, and then, with every mass set to 25 u, melted the middle of the stack at 5000 K, held it at 3200 K for 4.5 ps, cooled it to 1400 K in 9 ps and then to 100 K, and relaxed it. r²SCAN at 500 eV (PAW, Γ point, dipole correction) then relaxed it for up to 12 steps, towards 0.12 eV/Å. Atoms tagged 0 stayed where the potentials put them, and those tagged 2 moved as one body. The undoped stacks' and crystalline oxides' values were calculated beforehand in the DFT code, with the same PAW files. A threshold shift is the vacuum step of a blank, which is the same stack with a layer of HfO₂, less this stack's.", "check_against_measurements": "This method missed its check: for six elements, differences between mean shifts were 0.32 V off, where 0.25 was allowed and predicting no change gives 0.44. That supports a large change's direction, and not its size. The other quantities are unchecked. No measured shift was compared for Mo. No measured shift was compared for Nb.", "limits": "There is no silicon channel, gate metal or fixed charge, and the layer was put at the interface by hand. The potentials have no explicit long-range electrostatics. PET-MAD's energies favour large dipoles more than r²SCAN's do, so it probably exaggerates differences between layers. The slab's free faces can set its gap. The melt's height is fixed by an assumed volume for each oxide, which the added thickness mostly repeats.", "note": "This is one small glass. Its step scatters from glass to glass by 0.6 to 1.2 V, depending on the layer, so only the mean of many is a prediction. A state's shares are as the DFT code divides it among the atoms, and another division would give other shares.", "zero_of_the_shifts": "The blank only adds HfO₂ to HfO₂, which should shift nothing, yet its vacuum step lies 0.26 ± 0.05 V from that of the stack with no layer, for an unknown cause. So the zero of these shifts is unsure by about that much, and those from the blank were mostly more negative than the measured ones. This layer's mean shift is negative from the blank and positive from the stack with no layer, so the calculation doesn't show which way it moves a threshold.", "threshold_shift_of_all_cells_V": {"mean": -0.178, "standard_error": 0.065, "cells": 124, "mean_from_the_stack_with_no_layer": 0.084}, "r2SCAN": {"vacuum_step_hafnia_less_silica_eV": -1.825, "slab_gap_eV": 3.225, "highest_filled_state_shares": {"Si": 0.02, "O": 0.96, "Hf": 0.01, "Nb": 0.01, "Mo": 0.0}, "lowest_empty_state_shares": {"Si": 0.0, "O": 0.36, "Hf": 0.01, "Nb": 0.13, "Mo": 0.49}, "threshold_shift_V": 0.131, "largest_force_left_eV_per_angstrom": 0.117, "dopants": {"Mo": {"effective_coordination_number": 3.88, "oxygen_bond_angstrom": 1.783, "share_of_its_oxygens_on_Si": 0.0, "share_of_its_oxygens_on_Hf": 0.25}, "Nb": {"effective_coordination_number": 4.92, "oxygen_bond_angstrom": 1.93, "share_of_its_oxygens_on_Si": 0.21, "share_of_its_oxygens_on_Hf": 0.48}}, "Si_O_Si_bridges": 45, "oxygens_on_one_Si": 6, "O_O_bonds": 0}, "structure_from_the_learned_potentials": {"cell_angstrom": [10.5, 10.5, 30.0], "elements": "Si O O O O O Si O O O O O Si Si O Si O O O Si O O O Si O Si Si Si O O Si Si O Si Si Si O O O Si Si O Si O O Si O O O O O Si O Si O O O O Si O Si O Si O O O O O O O O O O O O O O O Hf Hf O O O O O Hf Hf Hf Hf O O O O O O O Hf O Hf Hf O Hf O Hf Hf O O O O O Hf O O O O O O Hf O O O Hf O O Hf Hf O Hf O O Hf O Hf Hf O Hf O O O O O O Hf Hf Nb O Nb O O Mo O O Mo O O O Nb O Nb O O O O O Nb O O O O O O O Nb", "tags": "11011111001111111000010010000111011000100000100000101010101000101110011111122212122121211121221121222221222111211212211212111112221221221112221111111111111111111111111111111", "positions_angstrom": [[0.173, 1.03, 11.536], [1.715, 5.418, 12.686], [5.498, 1.942, 7.735], [8.034, 0.256, 15.676], [9.565, 1.816, 12.428], [3.627, 8.301, 9.702], [2.666, 7.047, 9.29], [3.065, 5.113, 17.312], [8.62, 5.064, 6.635], [3.021, 6.167, 7.941], [4.336, 1.741, 12.308], [7.019, 5.796, 11.743], [5.027, 8.59, 10.486], [8.123, 2.515, 12.132], [4.439, 5.237, 12.395], [8.694, 4.198, 14.402], [5.196, 7.625, 11.744], [2.45, 4.68, 5.732], [6.457, 4.384, 7.964], [3.416, 8.642, 6.196], [3.221, 0.674, 7.375], [8.168, 5.747, 9.264], [1.993, 8.897, 6.992], [6.089, 3.212, 6.913], [10.099, 4.439, 13.635], [8.752, 9.887, 7.257], [2.376, 6.126, 6.427], [6.188, 8.374, 7.747], [5.011, 3.895, 5.909], [10.366, 9.964, 11.794], [2.971, 5.079, 11.747], [5.642, 0.666, 12.144], [9.232, 0.253, 5.958], [8.248, 5.243, 10.814], [0.12, 5.689, 12.747], [0.744, 7.982, 7.519], [3.233, 3.182, 7.728], [9.786, 8.64, 7.43], [1.151, 7.608, 9.052], [7.53, 5.58, 7.751], [8.826, 3.444, 6.536], [0.48, 1.343, 7.575], [0.002, 1.269, 6.016], [3.533, 9.895, 5.166], [2.795, 6.02, 10.477], [3.462, 3.5, 6.128], [7.404, 2.807, 6.065], [4.726, 8.61, 7.129], [8.807, 0.345, 8.577], [3.287, 2.171, 5.222], [5.144, 1.054, 16.255], [3.953, 1.818, 8.277], [1.768, 1.255, 11.801], [2.821, 0.724, 5.769], [2.791, 3.574, 11.218], [9.991, 2.781, 5.609], [3.66, 1.557, 9.821], [9.069, 2.975, 8.078], [5.682, 6.302, 12.551], [6.768, 6.92, 7.329], [9.789, 1.638, 8.636], [0.836, 6.633, 6.589], [3.085, 2.02, 11.265], [7.237, 9.408, 7.083], [5.169, 10.098, 11.054], [10.446, 1.695, 10.077], [8.197, 3.609, 10.933], [3.229, 7.18, 5.515], [1.272, 0.677, 5.255], [9.712, 5.708, 11.383], [5.812, 6.594, 14.138], [6.181, 8.452, 9.355], [3.54, 3.692, 19.445], [6.221, 5.468, 20.764], [8.763, 0.133, 19.82], [10.077, 5.416, 24.785], [2.02, 5.422, 24.824], [7.588, 3.674, 23.016], [2.379, 8.953, 19.492], [0.872, 0.167, 24.405], [2.843, 0.429, 14.682], [10.114, 3.666, 22.828], [2.021, 8.916, 24.824], [2.92, 2.256, 17.358], [4.822, 5.428, 24.766], [10.456, 0.208, 20.796], [3.452, 8.921, 23.29], [10.321, 3.687, 20.668], [2.6, 5.536, 19.377], [3.686, 8.944, 21.13], [4.823, 1.928, 24.768], [5.649, 0.234, 13.689], [10.114, 7.168, 22.828], [4.863, 7.173, 22.807], [0.32, 1.462, 16.721], [1.158, 6.891, 16.001], [8.705, 5.424, 23.312], [3.66, 0.095, 19.15], [8.705, 1.924, 23.312], [0.872, 7.169, 24.407], [7.59, 7.176, 23.017], [6.113, 0.176, 24.4], [4.822, 8.926, 24.764], [6.541, 10.24, 16.81], [0.874, 3.668, 24.407], [2.334, 0.168, 23.006], [4.862, 3.671, 22.811], [8.992, 7.222, 19.115], [1.212, 0.188, 19.205], [3.743, 5.547, 21.128], [6.115, 3.675, 24.399], [8.948, 2.134, 21.171], [8.937, 8.654, 21.182], [7.262, 5.426, 24.829], [3.685, 1.824, 21.127], [2.337, 3.671, 23.009], [10.077, 8.924, 24.784], [7.537, 5.459, 19.188], [6.183, 1.888, 20.945], [2.024, 1.918, 24.824], [8.92, 7.478, 16.103], [6.115, 7.176, 24.396], [3.697, 7.27, 19.204], [1.054, 5.349, 20.726], [5.111, 7.245, 20.692], [5.107, 3.682, 20.692], [6.941, 5.747, 17.149], [3.454, 1.921, 23.292], [7.265, 1.927, 24.834], [7.586, 0.178, 23.018], [2.442, 1.86, 19.448], [7.262, 8.927, 24.83], [3.453, 5.423, 23.292], [5.054, 0.197, 20.633], [2.334, 7.171, 23.005], [8.704, 8.927, 23.31], [0.969, 8.844, 20.92], [1.005, 1.988, 20.972], [1.032, 3.761, 15.97], [4.861, 0.174, 22.811], [10.082, 1.918, 24.78], [10.113, 0.164, 22.825], [10.322, 7.066, 20.667], [7.683, 1.951, 19.536], [7.794, 8.874, 19.577], [8.073, 5.644, 14.535], [9.676, 10.455, 16.617], [6.386, 0.233, 18.91], [6.992, 1.422, 11.703], [2.722, 3.661, 16.346], [0.925, 3.324, 18.808], [6.279, 9.047, 20.915], [10.413, 7.084, 17.103], [6.464, 3.633, 19.121], [0.014, 7.192, 13.344], [8.194, 9.394, 17.776], [9.962, 3.111, 17.35], [3.736, 3.285, 14.881], [9.784, 8.939, 13.349], [8.974, 5.416, 21.064], [8.903, 3.522, 15.852], [8.937, 3.717, 19.086], [1.182, 7.152, 18.921], [8.073, 8.731, 13.359], [4.295, 1.321, 14.628], [6.15, 8.428, 16.184], [7.714, 3.229, 13.527], [8.695, 1.652, 17.751], [10.035, 5.361, 17.525], [10.331, 9.873, 14.891], [6.541, 7.357, 19.191], [0.179, 9.019, 17.441], [7.044, 6.82, 15.665]]}, "structure_after_r2SCAN": {"cell_angstrom": [10.5, 10.5, 30.0], "elements": "Si O O O O O Si O O O O O Si Si O Si O O O Si O O O Si O Si Si Si O O Si Si O Si Si Si O O O Si Si O Si O O Si O O O O O Si O Si O O O O Si O Si O Si O O O O O O O O O O O O O O O Hf Hf O O O O O Hf Hf Hf Hf O O O O O O O Hf O Hf Hf O Hf O Hf Hf O O O O O Hf O O O O O O Hf O O O Hf O O Hf Hf O Hf O O Hf O Hf Hf O Hf O O O O O O Hf Hf Nb O Nb O O Mo O O Mo O O O Nb O Nb O O O O O Nb O O O O O O O Nb", "tags": "11011111001111111000010010000111011000100000100000101010101000101110011111122212122121211121221121222221222111211212211212111112221221221112221111111111111111111111111111111", "positions_angstrom": [[0.152, 1.037, 11.539], [1.703, 5.407, 12.693], [5.498, 1.942, 7.735], [7.982, 0.345, 15.654], [9.537, 1.824, 12.425], [3.622, 8.298, 9.698], [2.658, 7.047, 9.288], [3.003, 5.19, 17.288], [8.62, 5.064, 6.635], [3.021, 6.167, 7.941], [4.302, 1.745, 12.317], [7.02, 5.773, 11.742], [5.019, 8.6, 10.479], [8.092, 2.518, 12.128], [4.43, 5.226, 12.373], [8.651, 4.24, 14.384], [5.208, 7.603, 11.704], [2.45, 4.68, 5.732], [6.457, 4.384, 7.964], [3.416, 8.642, 6.196], [3.221, 0.674, 7.375], [8.164, 5.748, 9.263], [1.993, 8.897, 6.992], [6.089, 3.212, 6.913], [10.072, 4.452, 13.642], [8.752, 9.887, 7.257], [2.376, 6.126, 6.427], [6.188, 8.374, 7.747], [5.011, 3.895, 5.909], [10.344, 9.972, 11.798], [2.955, 5.078, 11.739], [5.604, 0.667, 12.179], [9.232, 0.253, 5.958], [8.245, 5.227, 10.804], [0.108, 5.688, 12.742], [0.744, 7.982, 7.519], [3.233, 3.182, 7.728], [9.786, 8.64, 7.43], [1.146, 7.61, 9.053], [7.53, 5.58, 7.751], [8.826, 3.444, 6.536], [0.48, 1.343, 7.575], [0.002, 1.269, 6.016], [3.533, 9.895, 5.166], [2.767, 6.025, 10.48], [3.462, 3.5, 6.128], [7.404, 2.807, 6.065], [4.726, 8.61, 7.129], [8.807, 0.345, 8.577], [3.287, 2.171, 5.222], [5.075, 1.123, 16.263], [3.953, 1.818, 8.277], [1.748, 1.266, 11.802], [2.821, 0.724, 5.769], [2.773, 3.577, 11.202], [9.991, 2.781, 5.609], [3.658, 1.556, 9.824], [9.069, 2.975, 8.078], [5.673, 6.288, 12.52], [6.768, 6.92, 7.329], [9.789, 1.638, 8.636], [0.836, 6.633, 6.589], [3.065, 2.024, 11.259], [7.237, 9.408, 7.083], [5.127, 10.089, 11.099], [10.44, 1.698, 10.078], [8.176, 3.594, 10.914], [3.229, 7.18, 5.515], [1.272, 0.677, 5.255], [9.712, 5.681, 11.371], [5.782, 6.605, 14.103], [6.178, 8.493, 9.352], [3.432, 3.783, 19.435], [6.106, 5.561, 20.722], [8.634, 0.214, 19.85], [9.97, 5.514, 24.758], [1.912, 5.52, 24.797], [7.481, 3.772, 22.989], [2.258, 9.053, 19.452], [0.764, 0.264, 24.378], [2.79, 0.457, 14.696], [10.007, 3.764, 22.8], [1.914, 9.014, 24.797], [2.827, 2.35, 17.346], [4.714, 5.526, 24.739], [10.352, 0.322, 20.773], [3.345, 9.019, 23.262], [10.21, 3.785, 20.645], [2.49, 5.622, 19.347], [3.57, 9.043, 21.097], [4.716, 2.025, 24.74], [5.6, 0.254, 13.726], [10.006, 7.266, 22.801], [4.755, 7.271, 22.78], [0.247, 1.545, 16.707], [1.065, 6.953, 15.959], [8.598, 5.522, 23.285], [3.544, 0.19, 19.122], [8.597, 2.022, 23.284], [0.765, 7.267, 24.379], [7.483, 7.274, 22.989], [6.006, 0.274, 24.372], [4.714, 9.023, 24.736], [6.481, 10.295, 16.757], [0.766, 3.766, 24.379], [2.226, 0.266, 22.979], [4.754, 3.769, 22.784], [8.884, 7.321, 19.087], [1.09, 0.297, 19.183], [3.632, 5.644, 21.098], [6.007, 3.773, 24.372], [8.843, 2.231, 21.14], [8.813, 8.721, 21.157], [7.154, 5.524, 24.802], [3.583, 1.916, 21.101], [2.229, 3.769, 22.982], [9.97, 9.022, 24.756], [7.422, 5.546, 19.144], [6.08, 1.968, 20.912], [1.916, 2.015, 24.797], [8.847, 7.563, 16.075], [6.007, 7.274, 24.369], [3.577, 7.362, 19.174], [0.946, 5.441, 20.7], [4.994, 7.336, 20.658], [5.004, 3.769, 20.665], [6.874, 5.815, 17.115], [3.346, 2.018, 23.265], [7.157, 2.025, 24.807], [7.479, 0.275, 22.99], [2.338, 1.955, 19.427], [7.154, 9.025, 24.803], [3.345, 5.521, 23.264], [4.947, 0.284, 20.599], [2.226, 7.269, 22.977], [8.597, 9.024, 23.283], [0.853, 8.939, 20.88], [0.905, 2.094, 20.957], [0.948, 3.839, 15.971], [4.754, 0.272, 22.783], [9.974, 2.016, 24.753], [10.005, 0.262, 22.798], [10.212, 7.155, 20.641], [7.575, 2.033, 19.503], [7.684, 8.961, 19.557], [8.054, 5.694, 14.523], [9.615, 10.531, 16.601], [6.284, 0.293, 18.878], [6.953, 1.425, 11.728], [2.647, 3.742, 16.319], [0.824, 3.428, 18.799], [6.168, 9.135, 20.893], [10.337, 7.16, 17.08], [6.352, 3.719, 19.092], [-0.017, 7.193, 13.328], [8.121, 9.481, 17.756], [9.883, 3.202, 17.337], [3.678, 3.333, 14.872], [9.76, 8.945, 13.346], [8.867, 5.512, 21.039], [8.817, 3.566, 15.842], [8.826, 3.801, 19.056], [1.064, 7.226, 18.889], [8.047, 8.744, 13.354], [4.227, 1.365, 14.632], [6.099, 8.486, 16.126], [7.685, 3.262, 13.508], [8.641, 1.71, 17.759], [9.931, 5.442, 17.505], [10.264, 9.899, 14.881], [6.423, 7.447, 19.16], [0.112, 9.086, 17.429], [6.999, 6.881, 15.622]]}, "run_times": ["melt and quench of 2 cells with the learned potential PET-MAD, 64 runs (173 atoms): 2,499 to 8,274 s each on 4 vCPUs (AMD EPYC, Intel Xeon).", "r²SCAN relaxation, 127 runs (173 atoms): 129 to 1,338 s each on 16 vCPUs (AMD EPYC, Intel Xeon).", "HSE06 single point, 4 runs (173 atoms): 445 to 1,099 s each on 16 vCPUs (AMD EPYC, Intel Xeon)."]}